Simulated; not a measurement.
{"series": "Responses to fields and strains: GaN with n Ca on cation sites and n Ge on cation sites, in a cell of 48 formula units, stress-free", "what_changes": "the number n", "about": "These values are gathered from the members' own records, and the series may have further members that aren't given here. A pair of members is compared in the methods that have both. The methods disagree on it if two put it in opposite orders, each by more than any stated margin, and it's otherwise too close to tell if one is within that margin. Signs are counted likewise. A percentage is null where the mean size is within the margin. Agreement between methods doesn't show that they're right.", "quantities": [{"quantity": "the wurtzite phase's static permittivity along c", "methods_and_checks": ["DFT, for one domain at 0 K, from structures that the learned potential PET-MAD proposed. Each functional has its own relaxations. Against measurements, the static permittivity of stress-free cells in r²SCAN+rVV10 had errors of +0 to +1% (2 values) in GaN."], "members": [{"member": "n = 0 (Ga48N48)", "r²SCAN+rVV10": 10.54, "r²SCAN": 10.63, "PBEsol": 11.19, "LDA": 10.7, "HSE06": 10.28}, {"member": "n = 2 (Ga44Ca2Ge2N48)", "r²SCAN+rVV10": 10.74, "r²SCAN": 10.83, "PBEsol": 11.41, "LDA": 10.93, "HSE06": 10.46}, {"member": "n = 4 (Ga40Ca4Ge4N48)", "r²SCAN+rVV10": 11.08, "r²SCAN": 11.18, "PBEsol": 11.82, "LDA": 11.34, "HSE06": 10.76}, {"member": "n = 6 (Ga36Ca6Ge6N48)", "r²SCAN+rVV10": 11.17, "r²SCAN": 11.27, "PBEsol": 11.95, "LDA": 11.46, "HSE06": 10.84}, {"member": "n = 8 (Ga32Ca8Ge8N48)", "r²SCAN+rVV10": 11.67, "r²SCAN": 11.82, "PBEsol": 12.45, "LDA": 11.92, "HSE06": 11.38}, {"member": "n = 12 (Ga24Ca12Ge12N48)", "r²SCAN+rVV10": 12.1, "r²SCAN": 12.21, "PBEsol": 12.91, "LDA": 12.41, "HSE06": 11.65}], "agreement": {"margin": 0.05, "all methods": {"on_each_member's_sign": {"agree": 6, "disagree": 0}, "on_each_pair's_order": {"agree": 15, "disagree": 0}}, "r²SCAN against r²SCAN+rVV10": {"on_each_member's_sign": {"agree": 6, "disagree": 0}, "on_each_pair's_order": {"agree": 15, "disagree": 0}, "mean_difference": 0.107, "mean_absolute_difference_as_percent_of_the_mean_size": 1.0, "mean_absolute_difference_in_changes_between_members_as_percent_of_their_mean_size": 3.4}, "PBEsol against r²SCAN+rVV10": {"on_each_member's_sign": {"agree": 6, "disagree": 0}, "on_each_pair's_order": {"agree": 15, "disagree": 0}, "mean_difference": 0.738, "mean_absolute_difference_as_percent_of_the_mean_size": 6.6, "mean_absolute_difference_in_changes_between_members_as_percent_of_their_mean_size": 11.0}, "LDA against r²SCAN+rVV10": {"on_each_member's_sign": {"agree": 6, "disagree": 0}, "on_each_pair's_order": {"agree": 15, "disagree": 0}, "mean_difference": 0.243, "mean_absolute_difference_as_percent_of_the_mean_size": 2.2, "mean_absolute_difference_in_changes_between_members_as_percent_of_their_mean_size": 9.9}, "HSE06 against r²SCAN+rVV10": {"on_each_member's_sign": {"agree": 6, "disagree": 0}, "on_each_pair's_order": {"agree": 15, "disagree": 0}, "mean_difference": -0.322, "mean_absolute_difference_as_percent_of_the_mean_size": 2.9, "mean_absolute_difference_in_changes_between_members_as_percent_of_their_mean_size": 10.6}}}, {"quantity": "the wurtzite phase's e33, in C/m²", "methods_and_checks": ["DFT, for one domain at 0 K, from structures that the learned potential PET-MAD proposed. Each functional has its own relaxations. This quantity wasn't checked against measurements in GaN."], "members": [{"member": "n = 0 (Ga48N48)", "r²SCAN+rVV10": 0.79, "r²SCAN": 0.73, "PBEsol": 0.75, "LDA": 0.81, "HSE06": 0.77}, {"member": "n = 2 (Ga44Ca2Ge2N48)", "r²SCAN+rVV10": 0.82, "r²SCAN": 0.75, "PBEsol": 0.78, "LDA": 0.84, "HSE06": 0.8}, {"member": "n = 4 (Ga40Ca4Ge4N48)", "r²SCAN+rVV10": 0.81, "r²SCAN": 0.75, "PBEsol": 0.78, "LDA": 0.85, "HSE06": 0.78}, {"member": "n = 6 (Ga36Ca6Ge6N48)", "r²SCAN+rVV10": 0.88, "r²SCAN": 0.8, "PBEsol": 0.85, "LDA": 0.93, "HSE06": 0.83}, {"member": "n = 8 (Ga32Ca8Ge8N48)", "r²SCAN+rVV10": 0.86, "r²SCAN": 0.77, "PBEsol": 0.84, "LDA": 0.94, "HSE06": 0.77}, {"member": "n = 12 (Ga24Ca12Ge12N48)", "r²SCAN+rVV10": 1.12, "r²SCAN": 1.05, "PBEsol": 1.08, "LDA": 1.17, "HSE06": 1.05}], "agreement": {"margin": 0.015, "all methods": {"on_each_member's_sign": {"agree": 6, "disagree": 0}, "on_each_pair's_order": {"agree": 9, "disagree": 1, "too_close_to_tell": 5}}, "r²SCAN against r²SCAN+rVV10": {"on_each_member's_sign": {"agree": 6, "disagree": 0}, "on_each_pair's_order": {"agree": 14, "disagree": 0, "too_close_to_tell": 1}, "mean_difference": -0.0717, "mean_absolute_difference_as_percent_of_the_mean_size": 8.1, "mean_absolute_difference_in_changes_between_members_as_percent_of_their_mean_size": 11.1}, "PBEsol against r²SCAN+rVV10": {"on_each_member's_sign": {"agree": 6, "disagree": 0}, "on_each_pair's_order": {"agree": 13, "disagree": 0, "too_close_to_tell": 2}, "mean_difference": -0.0333, "mean_absolute_difference_as_percent_of_the_mean_size": 3.8, "mean_absolute_difference_in_changes_between_members_as_percent_of_their_mean_size": 7.4}, "LDA against r²SCAN+rVV10": {"on_each_member's_sign": {"agree": 6, "disagree": 0}, "on_each_pair's_order": {"agree": 13, "disagree": 0, "too_close_to_tell": 2}, "mean_difference": 0.0433, "mean_absolute_difference_as_percent_of_the_mean_size": 4.9, "mean_absolute_difference_in_changes_between_members_as_percent_of_their_mean_size": 21.1}, "HSE06 against r²SCAN+rVV10": {"on_each_member's_sign": {"agree": 6, "disagree": 0}, "on_each_pair's_order": {"agree": 10, "disagree": 1, "too_close_to_tell": 4}, "mean_difference": -0.0467, "mean_absolute_difference_as_percent_of_the_mean_size": 5.3, "mean_absolute_difference_in_changes_between_members_as_percent_of_their_mean_size": 27.4}}}, {"quantity": "the wurtzite phase's d33 with its plane clamped, in pm/V", "methods_and_checks": ["DFT, for one domain at 0 K, from structures that the learned potential PET-MAD proposed. Each functional has its own relaxations. This quantity wasn't checked against measurements in GaN."], "members": [{"member": "n = 0 (Ga48N48)", "r²SCAN+rVV10": 1.96, "r²SCAN": 1.82, "PBEsol": 1.96, "LDA": 1.98, "HSE06": 1.92}, {"member": "n = 2 (Ga44Ca2Ge2N48)", "r²SCAN+rVV10": 2.2, "r²SCAN": 2.06, "PBEsol": 2.22, "LDA": 2.24, "HSE06": 2.15}, {"member": "n = 4 (Ga40Ca4Ge4N48)", "r²SCAN+rVV10": 2.42, "r²SCAN": 2.24, "PBEsol": 2.47, "LDA": 2.52, "HSE06": 2.31}, {"member": "n = 6 (Ga36Ca6Ge6N48)", "r²SCAN+rVV10": 2.83, "r²SCAN": 2.63, "PBEsol": 2.91, "LDA": 2.98, "HSE06": 2.68}, {"member": "n = 8 (Ga32Ca8Ge8N48)", "r²SCAN+rVV10": 3.05, "r²SCAN": 2.78, "PBEsol": 3.17, "LDA": 3.31, "HSE06": 2.74}, {"member": "n = 12 (Ga24Ca12Ge12N48)", "r²SCAN+rVV10": 4.65, "r²SCAN": 4.39, "PBEsol": 4.78, "LDA": 4.87, "HSE06": 4.29}], "agreement": {"margin": 0.05, "all methods": {"on_each_member's_sign": {"agree": 6, "disagree": 0}, "on_each_pair's_order": {"agree": 15, "disagree": 0}}, "r²SCAN against r²SCAN+rVV10": {"on_each_member's_sign": {"agree": 6, "disagree": 0}, "on_each_pair's_order": {"agree": 15, "disagree": 0}, "mean_difference": -0.198, "mean_absolute_difference_as_percent_of_the_mean_size": 7.0, "mean_absolute_difference_in_changes_between_members_as_percent_of_their_mean_size": 6.3}, "PBEsol against r²SCAN+rVV10": {"on_each_member's_sign": {"agree": 6, "disagree": 0}, "on_each_pair's_order": {"agree": 15, "disagree": 0}, "mean_difference": 0.0667, "mean_absolute_difference_as_percent_of_the_mean_size": 2.3, "mean_absolute_difference_in_changes_between_members_as_percent_of_their_mean_size": 6.0}, "LDA against r²SCAN+rVV10": {"on_each_member's_sign": {"agree": 6, "disagree": 0}, "on_each_pair's_order": {"agree": 15, "disagree": 0}, "mean_difference": 0.132, "mean_absolute_difference_as_percent_of_the_mean_size": 4.6, "mean_absolute_difference_in_changes_between_members_as_percent_of_their_mean_size": 10.9}, "HSE06 against r²SCAN+rVV10": {"on_each_member's_sign": {"agree": 6, "disagree": 0}, "on_each_pair's_order": {"agree": 15, "disagree": 0}, "mean_difference": -0.17, "mean_absolute_difference_as_percent_of_the_mean_size": 6.0, "mean_absolute_difference_in_changes_between_members_as_percent_of_their_mean_size": 14.7}}}, {"quantity": "the wurtzite phase's thickness coupling kt², in %", "methods_and_checks": ["DFT, for one domain at 0 K, from structures that the learned potential PET-MAD proposed. Each functional has its own relaxations. This quantity wasn't checked against measurements in GaN."], "members": [{"member": "n = 0 (Ga48N48)", "r²SCAN+rVV10": 1.6, "r²SCAN": 1.4, "PBEsol": 1.5, "LDA": 1.7, "HSE06": 1.6}, {"member": "n = 2 (Ga44Ca2Ge2N48)", "r²SCAN+rVV10": 1.9, "r²SCAN": 1.6, "PBEsol": 1.7, "LDA": 1.9, "HSE06": 1.8}, {"member": "n = 4 (Ga40Ca4Ge4N48)", "r²SCAN+rVV10": 2.0, "r²SCAN": 1.7, "PBEsol": 1.8, "LDA": 2.1, "HSE06": 1.9}, {"member": "n = 6 (Ga36Ca6Ge6N48)", "r²SCAN+rVV10": 2.4, "r²SCAN": 2.1, "PBEsol": 2.3, "LDA": 2.6, "HSE06": 2.3}, {"member": "n = 8 (Ga32Ca8Ge8N48)", "r²SCAN+rVV10": 2.5, "r²SCAN": 2.0, "PBEsol": 2.4, "LDA": 2.8, "HSE06": 2.1}, {"member": "n = 12 (Ga24Ca12Ge12N48)", "r²SCAN+rVV10": 4.6, "r²SCAN": 4.1, "PBEsol": 4.3, "LDA": 4.9, "HSE06": 4.2}], "agreement": {"margin": 0.15, "all methods": {"on_each_member's_sign": {"agree": 6, "disagree": 0}, "on_each_pair's_order": {"agree": 13, "disagree": 1, "too_close_to_tell": 1}}, "r²SCAN against r²SCAN+rVV10": {"on_each_member's_sign": {"agree": 6, "disagree": 0}, "on_each_pair's_order": {"agree": 13, "disagree": 0, "too_close_to_tell": 2}, "mean_difference": -0.35, "mean_absolute_difference_as_percent_of_the_mean_size": 14.0, "mean_absolute_difference_in_changes_between_members_as_percent_of_their_mean_size": 12.2}, "PBEsol against r²SCAN+rVV10": {"on_each_member's_sign": {"agree": 6, "disagree": 0}, "on_each_pair's_order": {"agree": 13, "disagree": 0, "too_close_to_tell": 2}, "mean_difference": -0.167, "mean_absolute_difference_as_percent_of_the_mean_size": 6.7, "mean_absolute_difference_in_changes_between_members_as_percent_of_their_mean_size": 8.1}, "LDA against r²SCAN+rVV10": {"on_each_member's_sign": {"agree": 6, "disagree": 0}, "on_each_pair's_order": {"agree": 13, "disagree": 0, "too_close_to_tell": 2}, "mean_difference": 0.167, "mean_absolute_difference_as_percent_of_the_mean_size": 6.7, "mean_absolute_difference_in_changes_between_members_as_percent_of_their_mean_size": 12.8}, "HSE06 against r²SCAN+rVV10": {"on_each_member's_sign": {"agree": 6, "disagree": 0}, "on_each_pair's_order": {"agree": 13, "disagree": 0, "too_close_to_tell": 2}, "mean_difference": -0.183, "mean_absolute_difference_as_percent_of_the_mean_size": 7.3, "mean_absolute_difference_in_changes_between_members_as_percent_of_their_mean_size": 16.9}}}, {"quantity": "the wurtzite phase's C33, in GPa", "methods_and_checks": ["DFT, for one domain at 0 K, from structures that the learned potential PET-MAD proposed. Each functional has its own relaxations. Against measurements, the stiffness of stress-free cells in r²SCAN+rVV10 had errors of −2 to +5% (5 values) in GaN."], "members": [{"member": "n = 0 (Ga48N48)", "r²SCAN+rVV10": 404.0, "r²SCAN": 399.0, "PBEsol": 382.0, "LDA": 409.0, "HSE06": 401.0}, {"member": "n = 2 (Ga44Ca2Ge2N48)", "r²SCAN+rVV10": 371.0, "r²SCAN": 367.0, "PBEsol": 351.0, "LDA": 375.0, "HSE06": 370.0}, {"member": "n = 4 (Ga40Ca4Ge4N48)", "r²SCAN+rVV10": 336.0, "r²SCAN": 332.0, "PBEsol": 317.0, "LDA": 339.0, "HSE06": 336.0}, {"member": "n = 6 (Ga36Ca6Ge6N48)", "r²SCAN+rVV10": 309.0, "r²SCAN": 305.0, "PBEsol": 291.0, "LDA": 311.0, "HSE06": 310.0}, {"member": "n = 8 (Ga32Ca8Ge8N48)", "r²SCAN+rVV10": 281.0, "r²SCAN": 277.0, "PBEsol": 265.0, "LDA": 283.0, "HSE06": 282.0}, {"member": "n = 12 (Ga24Ca12Ge12N48)", "r²SCAN+rVV10": 240.0, "r²SCAN": 238.0, "PBEsol": 227.0, "LDA": 241.0, "HSE06": 245.0}], "agreement": {"margin": 1.5, "all methods": {"on_each_member's_sign": {"agree": 6, "disagree": 0}, "on_each_pair's_order": {"agree": 15, "disagree": 0}}, "r²SCAN against r²SCAN+rVV10": {"on_each_member's_sign": {"agree": 6, "disagree": 0}, "on_each_pair's_order": {"agree": 15, "disagree": 0}, "mean_difference": -3.83, "mean_absolute_difference_as_percent_of_the_mean_size": 1.2, "mean_absolute_difference_in_changes_between_members_as_percent_of_their_mean_size": 1.3}, "PBEsol against r²SCAN+rVV10": {"on_each_member's_sign": {"agree": 6, "disagree": 0}, "on_each_pair's_order": {"agree": 15, "disagree": 0}, "mean_difference": -18.0, "mean_absolute_difference_as_percent_of_the_mean_size": 5.6, "mean_absolute_difference_in_changes_between_members_as_percent_of_their_mean_size": 5.2}, "LDA against r²SCAN+rVV10": {"on_each_member's_sign": {"agree": 6, "disagree": 0}, "on_each_pair's_order": {"agree": 15, "disagree": 0}, "mean_difference": 2.83, "mean_absolute_difference_as_percent_of_the_mean_size": 0.9, "mean_absolute_difference_in_changes_between_members_as_percent_of_their_mean_size": 2.4}, "HSE06 against r²SCAN+rVV10": {"on_each_member's_sign": {"agree": 6, "disagree": 0}, "on_each_pair's_order": {"agree": 15, "disagree": 0}, "mean_difference": 0.5, "mean_absolute_difference_as_percent_of_the_mean_size": 0.6, "mean_absolute_difference_in_changes_between_members_as_percent_of_their_mean_size": 4.2}}}]}